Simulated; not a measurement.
{"title": "A matched pair for the selective deposition of Ru: Ru(tmm)(CO)₃, with SiMe₃(NMe₂) as the inhibitor, on Ru(0001) and on HfO₂", "precursor": "Ru(tmm)(CO)₃ [tricarbonyl(trimethylenemethane)ruthenium]", "inhibitor": "SiMe₃(NMe₂) [(dimethylamino)trimethylsilane]", "co-reactant": "H₂ [hydrogen]", "series": ["Selective deposition: each precursor, after SiMe₃(NMe₂) [(dimethylamino)trimethylsilane], on two surfaces. The first is bare Ru(0001), and the second is amorphous HfO₂ with 6.7 OH per nm²", "Selective deposition: Ru(tmm)(CO)₃ [tricarbonyl(trimethylenemethane)ruthenium], after each inhibitor, on two surfaces. The first is bare Ru(0001), and the second is amorphous HfO₂ with 6.7 OH per nm²", "Selective deposition: Ru(tmm)(CO)₃ [tricarbonyl(trimethylenemethane)ruthenium], after SiMe₃(NMe₂) [(dimethylamino)trimethylsilane], on two surfaces. The first is bare Ru(0001), and the second is each member in turn"], "method": "Plane-wave PAW DFT, on periodic slabs. Learned potentials quenched any glass and proposed the poses and paths, and r²SCAN+rVV10 refined the lowest, so it gives the structures, bond lengths and charges. The other functionals' energies are single points on those structures, with hybrids only where the slab has a gap. A lower pose or path may exist, and only a few sorts of first reaction were searched. On a layer those were up to three sorts at what is left of the surface, and one attack on the inhibitor.", "known_errors": "Such calculations failed our test of whether they predict a measured selectivity. A kinetic rule, which we fixed beforehand, turned their energies into a call of growth on one surface, on the other, or with no selectivity. It was right for 22 of 50 published cases (44%), where always saying “no selectivity” is right for 25. Of the 25 selective cases it got 6 and had 3 backwards, and it called 9 of the other 25 selective. Where all the functionals agreed it was right for 19 of 38. On 24 further cases it got 11, as does that same guess. This tests the slabs, the energies and that rule together, and says nothing of any one energy's accuracy. The simpler comparisons of rates that are given here weren't tested themselves, and neither they nor the methods' agreement should be read as a forecast of whether or where a film grows. Each surface is one small, ideal patch, which is taken to stay as it is. A rate is that of the most reactive site that was found, however scarce, so a face with few such sites can seem as reactive as one with many. Steps, grain boundaries, dirt, later reactions, the precursor's decomposition in the gas and the growth of nuclei are left out, so a ratio of first steps' rates isn't a film's selectivity. This method's transition states missed our check against measurements: r²SCAN+rVV10 put 18 of 19, mostly of small molecules on silicon and metals, lower against the gas than experiments do, and was off by 0.38 eV on average (76% of their mean size, or 3.7 decades in a rate at 250 °C), and rev-vdW-DF2 by 0.30 eV (59%). A second check judged r²SCAN+rVV10's mean errors by pass marks that we fixed beforehand. Its measurements are mostly of small molecules, and its desorptions mostly of weakly bound ones, near 200 K. The 55 free-energy barriers to desorption from metals were 22% off, mostly too high, which passes, but is no better than guessing one value for all (rev-vdW-DF2 was 30% off, mostly too low, and misses). Without Au and Ag r²SCAN+rVV10's error is 32%, which would miss. The 31 on bare oxides and graphite were 18% off, which passes (rev-vdW-DF2 was 29% off, and misses). The 20 prefactors of desorption were 1.5 decades off, mostly too high, which only just passes, but is no better than guessing one value for all. The 16 free-energy barriers to a first reaction on metals were 26% off, mostly too low, which misses (rev-vdW-DF2 was 26% off, mostly too low, and misses). The 14 free-energy barriers to a layer's decomposition on metals were 51% off, mostly too high, which misses, and is no better than guessing one value for all (rev-vdW-DF2 was 50% off, and misses). The worst was four times too high, in a perfect layer that left its fragments no free site, and 3 more layers gave no value. The 10 chances that a precursor reacts at a collision were 4.2 decades off, too high in 8, which misses, and is no better than guessing one value for all (rev-vdW-DF2 was 4.0 decades off, too high in 8, and misses). About half of those references are our estimates from the dose that saturates a face, whereas the calculation is for its best site. The 12 chances that H₂ or CH₄ reacts at a collision with a metal were 1.6 decades off, too high in 12, which passes (rev-vdW-DF2 was 1.0 decades off, too high in 10, and passes). The 43 full layers' densities were 27% off, which misses. On metals the outcome was right for 42 of 43 molecules that react on heating, and 18 of 27 that leave whole, which misses. Another 5 of its slowest cases hadn't ended. No rate was checked for a precursor of Mo, Ru or Hf, on a native oxide, or for any precursor on a layer.", "definitions": "Energies are electronic ones, in eV, with no zero-point term. A binding energy, a top and a reaction energy count from the surface and the molecule apart, and are negative where they lie lower. A reaction's top is its highest saddle, or what stands in for one, and its products may lie higher still. Its barrier is that top above the whole molecule's bound state, as it's given. No barrier was searched between that state and the gas or a path's start, so the desorption barrier is taken as the binding's size. A reaction's values are those of the site where its path was followed, and its product may lie lower at another. A table of the fastest reaction's rates takes each method's own fastest at each temperature. But on a layer each reaction's way in from the gas was followed too, and gives the top where it's the harder step. A layer's loss counts from the intact layer, with any co-reactant apart. It's that of one of the better-held molecules, so a weaker one may go sooner, and the last ones later. A method that has no value for it is given r²SCAN+rVV10's in the fates. Those and the uptakes are a freshly dosed layer's, before any co-reactant. A star marks what is bound to the surface, and ·H a molecule or ligand that has taken up a hydrogen.", "rates": {"about": "Rates are by transition-state theory, from each named method's energies on r²SCAN+rVV10's structures, with a value for each temperature. The spread is the range of the methods' logarithms. rev-vdW-DF2 and optB88-vdW are close kin, so their agreement shows little. Gases are ideal, with their translation, rigid rotation, symmetry number and spin. Calculated vibrations are r²SCAN+rVV10's harmonic ones, of the whole molecule and of the surface's light atoms that it engages. A small imaginary one counts as real, and any under 50 cm⁻¹ is raised to that. Estimated vibrations come from a rule of ours, which turns a gas's rigid motions into soft vibrations and is fitted to calculated ones, so their prefactors are only typical ones. On 919 calculated states, most of them outside that fit, it misses the free energy's thermal part by 12% on average (about 13-fold in a rate at 280 °C), and by far more with bulky ligands, so it's shifted to match a like calculated state where there is one. For a bulky precursor that is bonded or reacting on an insulator's layer, that shift instead comes from fits of ours to how tightly its structure is held, made on about 4,000 calculated states. With each face left out in turn, they miss those states' thermal part by 5% on average (about threefold in a rate at 250 °C). They're less sure in the most crowded states, and at a top that is no saddle. On a conductor's layer the same fits are used, and are less sure, since they were made on insulators. They're corrected there by half of their mean miss on the clean face, for that precursor or else for others. Every site is taken to cover 0.2 nm², to match the calculated one, to ignore its neighbours and to trap each molecule that strikes it while it's empty. Desorption follows from that by detailed balance. “At once” marks a constant over kT/h, about 10¹³ s⁻¹, where this theory fails and no spread is given. A reaction's rate is how fast an unreacted site is converted for good, if that were its only reaction. A product can fall back until its by-product leaves, or until a further step uses it up, which is assumed to take a second. Only the time that a site spends unreacted is counted, unless a reaction's note says otherwise, so a rate can exceed that step's. A layer's group that leaves as a molecule counts as lost only once it's in the gas. An H atom that splits off an arriving molecule on a metal is assumed not to return. The rate includes the wait for a molecule, so it can't exceed the collisions, and methods that all reach that limit may still differ on the barrier. Tunnelling, other conformers and a weakly bound molecule's free gliding are left out, so the spread isn't the whole error. These are single steps on an ideal face, and not rates of growth.", "celsius": [150, 250, 350], "pressures_Pa": {"precursor": 10, "inhibitor": 100, "co-reactant": 100}}, "surfaces": {"Ru(0001)": {"is": "bare Ru(0001)", "work_function_eV": {"r²SCAN+rVV10": 5.15}}, "HfO₂": {"is": "amorphous HfO₂ with 6.7 OH per nm²", "note": "This is one patch of 1.2 nm² of one glass, whose sites differ from each other and from other patches'.", "slab's_band_edges_from_the_vacuum_eV": {"r²SCAN+rVV10": {"highest_filled": -5.69, "lowest_empty": -1.4}, "HSE06-D3(BJ)": {"highest_filled": -6.39, "lowest_empty": -1.07}}}}, "precursor_on_the_clean_surfaces": {"Ru(0001)": {"cell": "1.01 nm², 64 atoms before the gas, 3×3 k-points and 540 eV", "doubts": ["Some of these results are doubtful; see the notes after them."], "whole_molecule": {"held_by": "10 bonds between its C and the face's Ru, 3 bonds between its Ru and the face's Ru and 1 bond between its O and the face's Ru", "shortest_distances_Å": {"its C to the face's Ru": 2.0, "its Ru to the face's Ru": 2.66, "its O to the face's Ru": 2.19}, "its_most_stretched_bond": "Ru–C, by 61%", "bader_charge_of_the_bound_molecule_e": -1.39, "binding_energy_eV": {"r²SCAN+rVV10": -4.17, "rev-vdW-DF2": -3.54, "optB88-vdW": -3.2, "spread": "0.97 eV (23%)"}, "vibrations": "calculated", "desorption": {"log10_prefactor_per_second_at_250_C": 18.9, "log10_rate_constant_per_second": {"r²SCAN+rVV10": [-32.3, -22.5, -15.8], "rev-vdW-DF2": [-24.7, -16.3, -10.7], "optB88-vdW": [-20.7, -13.1, -8.0], "spread": [11.6, 9.4, 7.8]}}}, "fastest_reaction_by_r²SCAN+rVV10_at_250_C": {"equation": "Ru(tmm)(CO)₃ → C₇H₅O₃Ru* + H*, by C–H scission", "doubts": ["Its top is the highest structure on the lowest way through all that DFT's search calculated, and may be no true saddle.", "Some of these results are doubtful; see the notes after them."], "sort": "scission of one of its C–H bonds", "lengths_at_its_top_Å": {"C–H, parting": 1.57}, "bader_charge_of_the_gas's_atoms_at_its_end_e": -1.74, "vibrations": "calculated", "log10_prefactor_per_second_at_250_C": 13.1, "notes_on_the_results": {"doubts": ["An approximate top stands in for its transition state, so its rate is rough."]}}, "other_reactions": [{"equation": "Ru(tmm)(CO)₃ → Ru(tmm)(CO)₂* + CO*", "doubts": ["Some of these results are doubtful; see the notes after them."], "notes_on_the_results": {"doubts": ["At 250 °C its product mostly falls back.", "Its top has no imaginary vibration among the atoms that were moved, so it's very flat, or needs more of the face to move.", "Its reaction energy is that of a lower form of the product, to which no way was calculated."]}}], "notes_on_the_results": {"doubts": ["The bound molecule has a bond far longer than in the gas (Ru–C, by 61%), so it's only loosely called whole. Its binding, and the barriers that count from it, are those of a molecule that has already opened or partly come apart."]}}}, "inhibitor_on_the_clean_surfaces": {"Ru(0001)": {"cell": "1.01 nm², 64 atoms before the gas, 3×3 k-points and 510 eV", "whole_molecule": {"held_by": "1 bond between its N and the face's Ru", "shortest_distances_Å": {"its N to the face's Ru": 2.35}, "its_most_stretched_bond": "Si–N, by 5%", "bader_charge_of_the_bound_molecule_e": 0.03, "binding_energy_eV": {"r²SCAN+rVV10": -1.45, "rev-vdW-DF2": -1.1, "optB88-vdW": -1.15, "spread": "0.35 eV (24%)"}, "vibrations": "calculated", "desorption": {"log10_prefactor_per_second_at_250_C": 18.7, "log10_rate_constant_per_second": {"r²SCAN+rVV10": [1.7, 5.0, 7.2], "rev-vdW-DF2": [5.9, 8.4, 10.0], "optB88-vdW": [5.3, 7.9, 9.6], "spread": [4.2, 3.4, 2.8]}}}, "fastest_reaction_by_r²SCAN+rVV10_at_250_C": {"equation": "SiMe₃(NMe₂) → C₅H₁₄NSi* + H*, by C–H scission", "doubts": ["Some of these results are doubtful; see the notes after them."], "sort": "scission of one of its C–H bonds", "lengths_at_its_top_Å": {"C–H, parting": 1.45}, "bader_charge_of_the_gas's_atoms_at_its_end_e": -0.6, "reaction_energy_eV": {"r²SCAN+rVV10": -2.25, "rev-vdW-DF2": -1.81, "optB88-vdW": -1.68, "spread": "0.57 eV (25%)"}, "vibrations": "calculated", "log10_prefactor_per_second_at_250_C": 12.0, "notes_on_the_results": {"doubts": ["Its reaction energy is that of a lower form of the product, to which no way was calculated."]}}, "other_reactions": [{"equation": "SiMe₃(NMe₂) → SiMe₃* + NMe₂*", "doubts": ["Some of these results are doubtful; see the notes after them."], "r²SCAN+rVV10": {"reaction_energy_eV": -2.14}, "notes_on_the_results": {"doubts": ["No path was found.", "On its path the molecule comes near its periodic image, so the values include that contact.", "Its reaction energy is that of a lower form of the product, to which no way was calculated."]}}]}, "HfO₂": {"cell": "1.19 nm², 105 atoms before the gas, 1×1 k-points and 540 eV", "whole_molecule": {"held_by": "1 bond between its N and the face's Hf", "shortest_distances_Å": {"its N to the face's Hf": 2.73}, "its_most_stretched_bond": "Si–N, by 4%", "bader_charge_of_the_bound_molecule_e": 0.02, "binding_energy_eV": {"r²SCAN+rVV10": -1.17, "rev-vdW-DF2": -0.89, "optB88-vdW": -1.18, "HSE06-D3(BJ)": -1.27, "ωB97M-V": -1.31, "spread": "0.42 eV (36%)"}, "vibrations": "calculated", "desorption": {"log10_prefactor_per_second_at_250_C": 19.3, "log10_rate_constant_per_second": {"r²SCAN+rVV10": [6.9, 9.3, 10.9], "rev-vdW-DF2": [10.4, 12.1, "at once"], "optB88-vdW": [6.9, 9.3, 10.9], "HSE06-D3(BJ)": [5.8, 8.4, 10.1], "ωB97M-V": [5.3, 8.0, 9.8], "spread": [5.1, 4.1, null]}}}, "fastest_reaction_by_r²SCAN+rVV10_at_250_C": {"equation": "O–H* + SiMe₃(NMe₂) → O–SiMe₃* + HNMe₂", "sort": "exchange of its NMe₂ with the face's O–H", "lengths_at_its_top_Å": {"O–H, parting": 1.67, "H–N, forming": 1.04, "Si–O, forming": 1.85}, "reaction_energy_with_the_by_product_in_the_gas_eV": {"r²SCAN+rVV10": -0.96, "rev-vdW-DF2": -0.85, "optB88-vdW": -0.94, "HSE06-D3(BJ)": -1.02, "ωB97M-V": -0.95, "spread": "0.17 eV (18%)"}, "desorption_barrier_of_the_by_product_eV": {"r²SCAN+rVV10": 0.95, "rev-vdW-DF2": 0.84, "optB88-vdW": 1.01, "HSE06-D3(BJ)": 0.97, "ωB97M-V": 0.93, "spread": "0.17 eV (18%)"}, "vibrations": "calculated", "log10_prefactor_per_second_at_250_C": 11.8}, "other_reactions": [{"equation": "SiMe₃(NMe₂) → SiMe₃* + NMe₂*, with further changes of bonds", "doubts": ["Some of these results are doubtful; see the notes after them."], "r²SCAN+rVV10": {"reaction_energy_eV": -1.41}, "notes_on_the_results": {"doubts": ["Bonds other than its own changed too, and the energies include that.", "Its reaction energy is that of a lower form of the product, to which no way was calculated."]}}]}}, "inhibitor_layers": {"Ru(0001)": {"form": "a layer of SiC₅H₁₄N from SiMe₃(NMe₂), held by C–Ru and N–Ru bonds (SiMe₃(NMe₂) → SiC₅H₁₄N* + ½ H₂)", "molecules_in_the_cell": 3, "molecules_per_nm2": 1.9, "height_Å": 5.4, "bonds_to_the_face": {"C–Ru": {"for_each_molecule": 3.0, "mean_Å": 2.33}, "N–Ru": {"for_each_molecule": 1.0, "mean_Å": 2.34}}, "share_of_the_face_hidden_from_above": 0.8, "widest_opening_from_above_Å": 1.8, "widest_opening_with_one_missing_Å": 7.6, "energy_of_adding_the_first_eV": {"r²SCAN+rVV10": -1.65, "rev-vdW-DF2": -1.35, "optB88-vdW": -1.29, "spread": "0.36 eV (22%)"}, "loss_by_heat": {"equation": "C₅H₁₄NSi* → CH₂* + C₄H₁₂NSi*", "doubts": ["Only the scission of one of each molecule's Si–C bonds was searched. Its other bonds may part far sooner.", "Some of these results are doubtful; see the notes after them."], "reaction_energy_eV": {"r²SCAN+rVV10": -0.73, "rev-vdW-DF2": -0.68, "optB88-vdW": -0.59, "spread": "0.14 eV (19%)"}, "vibrations": "calculated and estimated", "log10_rate_of_crossing_its_top_per_molecule_per_second": {"r²SCAN+rVV10": [10.1, 10.6, 11.0], "rev-vdW-DF2": [10.3, 10.8, 11.1], "optB88-vdW": [9.4, 10.1, 10.5], "spread": [0.9, 0.7, 0.6]}, "notes_on_the_results": {"doubts": ["By r²SCAN+rVV10 at 250 °C its product mostly falls back, so its rate of crossing is an upper limit on its decomposing by this path.", "Another proposed path, which might be lower, came to nothing in DFT.", "In C₅H₁₄NSi* → CH₂* + C₄H₁₂NSi* nothing was followed to the gas. Its products were reached by no joined path, and may still lie far above their lowest places. So the molecule may decompose nearly as fast as it crosses that top.", "Its reaction energy is that of a lower form of the product, to which no way was calculated."]}}, "loss_by_H₂": {"equation": "C₅H₁₄NSi* + H₂ → SiMe₃(NMe₂) + H*", "doubts": ["Some of these results are doubtful; see the notes after them."], "reaction_energy_with_the_by_product_in_the_gas_eV": {"r²SCAN+rVV10": 0.61, "rev-vdW-DF2": 0.45, "optB88-vdW": 0.54, "spread": "0.16 eV (26%)"}, "vibrations": "calculated", "log10_rate_per_molecule_per_second": {"r²SCAN+rVV10": [-1.6, 2.5, 4.5], "rev-vdW-DF2": [1.6, 3.6, 3.9], "optB88-vdW": [2.0, 3.4, 3.5], "spread": [3.6, 1.1, 1.0]}, "notes_on_the_results": {"doubts": ["Its path passes through a minimum at -1.14 eV in r²SCAN+rVV10, and its rate includes the wait there, with another state's vibrations standing in for that minimum's.", "This is of H₂'s binding. The face has rearranged under the bound molecule, in that 2 of its Ru–C and 1 of its Ru–H bonds parted. The binding includes that, and no barrier to it was searched for.", "This is of H₂'s binding. The bound molecule has a bond far longer than in the gas (H–H, by 31%), so it's only loosely called whole.", "The layer is crowded, in that its weakest molecule gains 0.4 eV less than a lone one in r²SCAN+rVV10. Any one molecule's loss can relieve that, so a fast loss may only thin the layer."]}}}, "HfO₂": {"height_Å": 3.5, "bonds_to_the_face": {"Si–O": {"for_each_molecule": 1.0, "mean_Å": 1.66}}, "share_of_the_face_hidden_from_above": 0.76, "widest_opening_from_above_Å": 3.5, "widest_opening_with_one_missing_Å": 5.1, "face's_protons_left_in_the_cell": {"O–H": 5}, "energy_of_adding_the_first_eV": {"r²SCAN+rVV10": -1.02, "rev-vdW-DF2": -0.89, "optB88-vdW": -1.01, "HSE06-D3(BJ)": -1.08, "ωB97M-V": -1.03, "spread": "0.19 eV (19%)"}, "loss_by_heat": {"equation": "C₃H₉OSi* + H* → C₃H₁₀OSi", "note": "In r²SCAN+rVV10 its top is crossed far faster than this, and the rate is set by the escape of what leaves.", "reaction_energy_with_the_by_product_adsorbed_eV": {"r²SCAN+rVV10": 0.79, "rev-vdW-DF2": 0.72, "optB88-vdW": 0.72, "HSE06-D3(BJ)": 0.78, "ωB97M-V": 0.82, "spread": "0.10 eV (13%)"}, "reaction_energy_with_the_by_product_in_the_gas_eV": {"r²SCAN+rVV10": 2.28, "rev-vdW-DF2": 2.02, "optB88-vdW": 2.25, "HSE06-D3(BJ)": 2.31, "ωB97M-V": 2.36, "spread": "0.34 eV (15%)"}, "vibrations": "calculated", "log10_rate_per_molecule_per_second": {"r²SCAN+rVV10": [-7.8, -2.8, 0.5], "rev-vdW-DF2": [-4.7, -0.3, 2.6], "optB88-vdW": [-7.4, 0.8], "HSE06-D3(BJ)": [-8.2, -3.1, 0.3], "ωB97M-V": [-8.7, -3.6, -0.1]}}, "loss_by_H₂": {"equation": "C₃H₉OSi* + H₂ → C₃H₁₀OSi + H*", "reaction_energy_with_the_by_product_in_the_gas_eV": {"r²SCAN+rVV10": 2.01, "rev-vdW-DF2": 1.93, "optB88-vdW": 2.15, "HSE06-D3(BJ)": 1.98, "ωB97M-V": 1.98, "spread": "0.22 eV (11%)"}, "vibrations": "calculated", "log10_rate_per_molecule_per_second": {"r²SCAN+rVV10": [-15.9, -12.2, -9.8], "rev-vdW-DF2": [-16.0, -12.3, -9.9], "optB88-vdW": [-17.1, -12.9, -10.3], "HSE06-D3(BJ)": [-15.9, -12.2, -9.8], "ωB97M-V": [-16.9, -13.1, -10.6], "spread": [1.2, 0.9, 0.8]}}}}, "precursor_on_a_full_layer": {"Ru(0001)": {"note": "These take the layer as given, though r²SCAN+rVV10 doesn't show it to stay at 150 or 250 or 350 °C.", "not_searched": ["No attack on the inhibitor was searched, since none of the usual sorts suits it and this precursor."], "whole_molecule": {"held_by": "no bond or hydrogen bond, going by distances", "shortest_distances_Å": {"its O to an inhibitor's H": 2.4}, "height_of_its_Ru_above_the_undisturbed_layer's_highest_heavy_atom_Å": 2.3, "bader_charge_of_the_bound_molecule_e": -0.02, "binding_energy_eV": {"r²SCAN+rVV10": -0.45, "rev-vdW-DF2": -0.33, "optB88-vdW": -0.55, "spread": "0.22 eV (49%)"}, "vibrations": "estimated", "desorption": {"log10_rate_constant_per_second": {"r²SCAN+rVV10": ["at once", "at once", "at once"], "rev-vdW-DF2": ["at once", "at once", "at once"], "optB88-vdW": [12.3, "at once", "at once"]}}}, "notes_on_the_results": {"doubts": ["The whole precursor binds more strongly once it has entered between the inhibitors, which is listed as a reaction."]}}}, "precursor_on_a_layer_with_one_molecule_missing": {"Ru(0001)": {"note": "These take the layer as given, though r²SCAN+rVV10 doesn't show it to stay at 150 or 250 or 350 °C.", "not_searched": ["No further reaction was searched, since in the learned potential the precursor reacts freely with the face itself."], "whole_molecule": {"held_by": "bonding of its C to the face's Ru, bonding of its Ru to the face's Ru and bonding of its O to the face's Ru", "shortest_distances_Å": {"its Ru to the face's Ru": 2.62, "its C to the face's Ru": 1.95}, "height_of_its_Ru_above_the_undisturbed_layer's_highest_heavy_atom_Å": -2.3, "bader_charge_of_the_bound_molecule_e": -1.38, "binding_energy_eV": {"r²SCAN+rVV10": -3.9, "rev-vdW-DF2": -3.33, "optB88-vdW": -3.19, "spread": "0.71 eV (18%)"}, "vibrations": "estimated", "desorption": {"log10_prefactor_per_second_at_250_C": 19.0, "log10_rate_constant_per_second": {"r²SCAN+rVV10": [-27.3, -18.4, -12.4], "rev-vdW-DF2": [-20.4, -12.9, -7.8], "optB88-vdW": [-18.8, -11.6, -6.7], "spread": [8.5, 6.8, 5.7]}}}, "fastest_reaction_by_r²SCAN+rVV10_at_250_C": {"equation": "Ru(tmm)(CO)₃ → Ru(tmm)(CO)₂* + CO*", "doubts": ["Some of these results are doubtful; see the notes after them."], "sort": "scission of its Ru–CO bond", "reaction_energy_eV": {"r²SCAN+rVV10": -3.65, "rev-vdW-DF2": -2.98, "optB88-vdW": -2.99, "spread": "0.67 eV (18%)"}, "vibrations": "estimated", "notes_on_the_results": {"doubts": ["Its energy rises all the way to its products, with no transition state. By r²SCAN+rVV10 at 250 °C its product mostly falls back, so its rate rests on the assumed further step, and would be higher if that is quicker, as when its parts move apart on the metal or one of them desorbs."]}}}, "HfO₂": {"note": "These take the layer as given, though r²SCAN+rVV10 doesn't show it to stay at 350 °C.", "cell": "1.19 nm², with 129 atoms in the slab and its layer, 1×1 k-points and a cutoff of 540 eV", "not_searched": ["No attack on the inhibitor was searched, since none of the usual sorts suits it and this precursor."], "whole_molecule": {"held_by": "no bond or hydrogen bond, going by distances", "shortest_distances_Å": {"its C to the face's H": 2.45}, "height_of_its_Ru_above_the_undisturbed_layer's_highest_heavy_atom_Å": -0.9, "bader_charge_of_the_bound_molecule_e": -0.01, "binding_energy_eV": {"r²SCAN+rVV10": -0.78, "rev-vdW-DF2": -0.66, "optB88-vdW": -0.97, "HSE06-D3(BJ)": -0.91, "ωB97M-V": -0.85, "spread": "0.31 eV (40%)"}, "vibrations": "estimated", "desorption": {"log10_prefactor_per_second_at_250_C": 17.6, "log10_rate_constant_per_second": {"r²SCAN+rVV10": [9.6, 11.2, 12.2], "rev-vdW-DF2": [11.0, 12.3, 13.1], "optB88-vdW": [7.4, 9.3, 10.6], "HSE06-D3(BJ)": [8.0, 9.9, 11.1], "ωB97M-V": [8.8, 10.5, 11.6], "spread": [3.6, 3.0, 2.5]}}}, "fastest_reaction_by_r²SCAN+rVV10_at_250_C": {"equation": "Ru(tmm)(CO)₃ → Ru(tmm)(CO)₂* + CO", "doubts": ["Some of these results are doubtful; see the notes after them."], "sort": "loss of its CO to the gas", "lengths_at_its_top_Å": {"Ru–C, parting": 2.58, "Ru–O, forming": 2.62}, "reaction_energy_with_the_by_product_in_the_gas_eV": {"r²SCAN+rVV10": 0.79, "rev-vdW-DF2": 1.0, "optB88-vdW": 0.67, "HSE06-D3(BJ)": 0.63, "ωB97M-V": 0.35, "spread": "0.65 eV (82%)"}, "desorption_barrier_of_the_by_product_eV": {"r²SCAN+rVV10": 0.26, "rev-vdW-DF2": 0.23, "optB88-vdW": 0.33, "HSE06-D3(BJ)": 0.3, "ωB97M-V": 0.28, "spread": "0.10 eV (38%)"}, "vibrations": "estimated", "log10_prefactor_per_second_at_250_C": 12.3, "notes_on_the_results": {"doubts": ["Its saddle wasn't followed down to the reactants and the products."]}}, "other_reactions": [{"equation": "O–H* + Ru(tmm)(CO)₃ → O–Ru(CO)₃(tmm·H)*", "notes_on_the_results": {"doubts": ["At 250 °C its product mostly falls back."]}}]}}, "comparison": {"about": "These are calculated steps on ideal slabs, and no forecast of whether or where a film grows, even where the methods agree. A rule that we built on such steps called 22 of 50 published cases of selective deposition rightly (44%), where always saying “no selectivity” gets 25. What follows comes from the same states as the rates above. The precursor's uptake is how often an empty site gains it for at least a second. Where the bound molecule stays that long, every collision is assumed to count, less any that a calculated saddle before that state turns back. Otherwise it's the collisions times the chance of its likeliest reaction that leaves its central atom there. It has a range where a product can fall back or carry that atom off, or where the whole molecule, if it ignored its neighbours, would fill most sites but leaves within a second, as the further step that uses that state up takes a second or no time. Where r²SCAN+rVV10 has a by-product leave within that second, its calculated exit is the further step, and gives no range. By our own criterion the inhibitor stays where a lone molecule takes the layer's form within 100 s at 100 Pa, and then can't return to the gas within a second. A form that loses an H to a metal, or an acidic one to a bare metallic nitride's N or a metal's adsorbed O (whose hop to the metal is assumed), stays instead unless it's over 0.2 eV uphill in free energy, with that H adsorbed or gone as H₂ at 0.1 Pa, and always where we lack the H's energy. The layer is then taken to be complete, unless heat removes one of its molecules, or takes one over the top of a scission on a metal (other than a β hydrogen's), within a second, which may only thin it, and the precursor then has no rate. Nor has it where a form that wouldn't last crosses such a top, or loses one of two fragments other than H, sooner than it returns to the gas. Otherwise, where no form stays the surface is taken to be clean, though a few molecules may still break there, and where only another form does, whose layer wasn't calculated, the precursor has no rate. A layer is full by our own cut-off on what a further molecule gains, and a missing molecule's site is as it was before the inhibitor came. Further bonds, cross-links and reactions of a molecule's leftover ligands are left out, and only a few sorts of loss were searched. A form that has given off a by-product is assumed not to return, though on a hydroxylated oxide it might, by taking a neighbouring OH's proton.", "the_inhibitor's_fate": {"Ru(0001)": {"note": "These leave out a possible way of decomposing, which wasn't searched.", "r²SCAN+rVV10": ["thins or decomposes", "thins or decomposes", "thins or decomposes"], "rev-vdW-DF2": ["thins or decomposes", "thins or decomposes", "thins or decomposes"], "optB88-vdW": ["thins or decomposes", "thins or decomposes", "thins or decomposes"]}, "HfO₂": {"r²SCAN+rVV10": ["stays", "stays", "thins or decomposes"], "rev-vdW-DF2": ["stays", "stays", "thins or decomposes"], "optB88-vdW": ["stays", "stays", "thins or decomposes"], "HSE06-D3(BJ)": ["stays", "stays", "thins or decomposes"], "ωB97M-V": ["stays", "stays", "stays"]}}, "log10_of_the_precursor's_uptake_on_Ru(0001)_over_that_on_HfO₂": {"without the inhibitor": {"r²SCAN+rVV10": ["10.0 to 11.7", "9.2 to 12.1", "8.6 to 10.8"], "rev-vdW-DF2": ["12.8 to 15.3", "11.4 to 13.8", "10.5 to 12.3"], "optB88-vdW": ["9.5 to 11.4", "8.8 to 10.8", "8.3 to 9.8"], "spread": [3.9, 3.0, 2.5]}}, "at_250_C": {"the inhibitor": "By r²SCAN+rVV10, on Ru(0001) the inhibitor thins or decomposes, and on HfO₂ it stays. On Ru(0001) heat breaks up a better-held molecule of the layer in very roughly 10^-11 s (C₅H₁₄NSi* → CH₂* + C₄H₁₂NSi*, -0.7 eV), though its fragments may rejoin. What that leaves can differ from the calculated gap. On Ru(0001) H₂ removes a better-held molecule of the layer in about 10^-3 s (C₅H₁₄NSi* + H₂ → SiMe₃(NMe₂) + H*, +0.6 eV), which may only thin it, as it's crowded. What that leaves can differ from the calculated gap. On HfO₂ heat removes a better-held molecule of the layer in about 10^3 s (C₃H₉OSi* + H* → C₃H₁₀OSi, +2.3 eV). What that leaves can differ from the calculated gap. On HfO₂ one more molecule would still lower the free energy, by about 0.8 eV, so a real layer is probably denser, and may block better.", "without the inhibitor": "By r²SCAN+rVV10, on Ru(0001) the precursor binds by 4.2 eV and stays, and is assumed to be taken up at every collision, which is an upper limit, as any barrier on its way in is left out. On Ru(0001) its bound state already has a bond far longer than in the gas, and so is partly reacted. On HfO₂ the precursor is taken up by reacting (Ru(tmm)(CO)₃ → Ru(tmm)(CO)₂* + CO), at about 10^-8 s⁻¹, or at about 10^-5 s⁻¹ if the product of another path (O–H* + Ru(tmm)(CO)₃ → O–Ru(CO)₃(tmm·H)*), which can fall back, is used up at once. Its calculated uptake is at least tenfold faster on Ru(0001) by all 3 methods."}}, "run_times": {"about": "Measured hours of all the calculations that this pair draws on, most of which other records share. A card is a GPU.", "programs": ["dft", "dft", "PET-MAD-S 1.6.0", "simple-dftd3 1.7"], "r²SCAN+rVV10": {"core_hours": 1819.68}, "rev-vdW-DF2": {"core_hours": 173.11}, "optB88-vdW": {"core_hours": 186.39}, "HSE06-D3(BJ)": {"core_hours": 11.41, "card_hours": 0.35}, "ωB97M-V": {"core_hours": 35.36, "card_hours": 0.78}, "searches, and other runs": {"core_hours": 732.94, "card_hours": 0.3}}}